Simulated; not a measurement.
{"formula": "K2CdTe2", "space_group": "Ibam", "property": "relaxed structure and formation energy", "method": {"name": "r²SCAN+rVV10", "program": "dft", "known_error": "On compounds with a large volume per atom in our tests, it missed measured formation enthalpies by 0.06 eV per atom and volumes by 1.7% on average. Its competing phases and elements may have used any of our builds. Put on one zero, their energies agreed within 0.13 meV per atom in nine of ten, but about one magnetic run in fifty ended in another state."}, "notes": ["A learned potential took the relaxation's first steps, and DFT finished it. No distortion of lower symmetry was looked for, except any that an order of spins or orbitals brings, so the crystal may be unstable against one.", "The values with spin–orbit coupling rest on a further run, with no atom moved. All the others leave it out.", "The hull is built from a list of measured and predicted phases of these elements, in the same method. Most of those were relaxed by a learned potential and then loosely by DFT, which in a few left the potential's cell as it was.", "The formation energy is relative to bcc K, hcp Cd and trigonal Te.", "Our list of phases has no other structure of this formula, so none was compared.", "The gap in r²SCAN+rVV10 is typically 20 to 30% too narrow, by our tests.", "With spin–orbit coupling a gap in r²SCAN+rVV10 is usually too narrow, so it needn't be nearer the real one than the gap without."], "values": {"formation_energy_eV_per_atom": -1.025, "energy_above_hull_meV_per_atom": 0, "cohesive_energy_eV_per_atom": 2.66, "band_gap_eV": 2.34, "gap_is_direct": false, "least_direct_gap_eV": 2.4, "density_g_per_cm3": 3.96, "volume_Å3_per_atom": 37.41, "magnetic_order": "none", "formation_energy_with_spin_orbit_eV_per_atom": -1.02, "band_gap_with_spin_orbit_eV": 2.11, "least_direct_gap_with_spin_orbit_eV": 2.17, "dimensions_of_bonding": 3, "is_polar": false, "nearest_neighbours_Å": {"Cd–Te": 2.86, "K–Te": 3.49}, "neighbours": {"K": "6 Te at 3.49 to 3.93 Å and 2 Cd at 3.56 Å [KTe₆ octahedron, uneven bonds, angles 72 to 102°]", "Cd": "4 Te at 2.86 Å, 2 Cd at 3.56 Å and 4 K at 3.56 Å [CdTe₄ tetrahedron, angles 103 to 114°]", "Te": "2 Cd at 2.86 Å (77° apart) and 6 K at 3.49 to 3.93 Å"}, "lowest_mixture_of_other_formulas": [{"formula": "K2Cd2Te3", "space_group": "C2/c", "share_of_atoms": 0.56, "formation_energy_eV_per_atom": -0.881, "structure_is_from": "Alexandria"}, {"formula": "K6CdTe4", "space_group": "P6_3mc", "share_of_atoms": 0.44, "formation_energy_eV_per_atom": -1.152, "structure_is_from": "the Materials Project"}], "energy_above_that_mixture_meV_per_atom": -25}, "structure": {"cell": {"a": 7.417, "b": 14.177, "c": 7.115}, "sites": [["K", "8j", 0.182, 0.3595, 0], ["Cd", "4a", 0, 0, 0.25], ["Te", "8j", 0.2096, 0.1135, 0]], "relaxed_in": "r²SCAN+rVV10", "before_relaxation": {"source": "a calculated one, made by putting other elements into a structure from the Materials Project or the Crystallography Open Database and relaxing it with the learned potential PET-OMat", "space_group": "Ibam", "cell": {"a": 7.621, "b": 14.295, "c": 7.308}, "sites": [["K", "8j", 0.1773, 0.3602, 0], ["Cd", "4a", 0, 0, 0.25], ["Te", "8j", 0.2073, 0.1119, 0]]}}, "notes_on_the_results": {"notes": ["Through its 4 Te, Cd shares edges with 2 Cd. That count leaves out K.", "The relaxed crystal is itself among the listed phases, one built by analogy with a form of K₂ZnTe₂.", "No moments survive from a start with parallel spins.", "The band gap is indirect, from Γ to the zone-boundary point k = (0, 1, 0). The least direct gap lies at Γ. Here k is in the reciprocal axes of the conventional cell."]}, "run_times": {"relaxation_and_ground_state": ["The learned potential PET-MAD, first guess at the structure, which DFT may not use (10 atoms): 12 s on 4 vCPUs (AMD EPYC).", "r²SCAN+rVV10 single point, 2 runs (10 atoms): 4 s (16 k-points) and 11 s (32 k-points, spin-polarised) on 4 vCPUs (AMD EPYC 9R45).", "r²SCAN+rVV10 relaxation, 2 runs (10 atoms): 11 s (32 k-points, 5 steps) and 13 s (120 k-points, 2 steps) on 4 vCPUs (AMD EPYC 9R45).", "r²SCAN+rVV10 single point with band energies, 2 runs (10 atoms, 32 k-points): 9 s (bands at 8 k-points) and 21 s (bands at 30 k-points) on 4 vCPUs (Intel Xeon).", "r²SCAN+rVV10+SOC single point with band energies (10 atoms, 16 k-points, bands at 10 k-points): 60 s on 4 vCPUs (AMD EPYC 7R43).", "r²SCAN+rVV10+SOC single point with band energies (10 atoms, 16 k-points, with a search for the band edges over many further k-points): 3 s on one H100 GPU.", "Together these used 9.4 vCPU-minutes and 3 s of an H100."]}}